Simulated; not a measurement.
{"formula": "Ba2PdPt3In4", "space_group": "P-4m2", "property": "orbital make-up of the electronic states", "method": {"name": "r²SCAN, with Löwdin's projections of the states", "program": "our DFT code", "known_error": "In our tests on 61 crystals, our DFT code and VASP agreed within 0.05 eV on a centre and 1 point on a share nine times in ten, but another choice of orbitals often changes a share by 10 to 60% of itself, and typically moves a centre by 0.1 eV, or by 0.3 for an early metal's d and 0.7 for a metal's p."}, "notes": ["Our DFT code projects the states on free atoms' orbitals, made orthogonal by Löwdin's method, and our own script averages over energy, so counts and shares are approximate.", "A shell's centre is the mean energy of the middle 80% of its filled states, over all its element's atoms, and its marks are the means around their 10% and 90% points. Its count includes its share of the bonds, so a formally empty shell has one too.", "Energies are from the Fermi level, and states are counted down to −12 eV, or −17 for Ba 5p, In 5s and In 5p. A shell may have gaps between its marks, so its centre is a mean and needn't be a level. Weight in a distant band can pull a mark far out, and the centre too.", "Densities of states are of both spins, and are converged to about 5%, except beside narrow peaks and in dips. Those at the Fermi level are averaged over about 0.1 eV, so beside a steep edge they take in its tail.", "The rest of the states lies in shells that aren't named, such as most elements' outer s, or in no orbital, as between the atoms. Most metals' empty p shells aren't projected on, so their neighbours' counts and shares take in part of that weight.", "The empty d shell of Ba is projected on for the shares, and not for the counts.", "The d shell of Ba is wide enough to take in part of the neighbours' states, so its weight at the Fermi level can be too high.", "These states are calculated without spin–orbit coupling, which would split Ba 5p, In 5p and Pt 5d."], "structure": {"cell": {"a": 4.808, "c": 10.624}, "sites": [["Ba", "2g", 0, 0.5, 0.2381], ["Pd", "1a", 0, 0, 0], ["Pt", "1b", 0.5, 0.5, 0], ["Pt", "2g", 0, 0.5, 0.6268], ["In", "1c", 0.5, 0.5, 0.5], ["In", "1d", 0, 0, 0.5], ["In", "2g", 0, 0.5, 0.8822]], "relaxed_in": "r²SCAN", "starting_structure": "a calculated one from the Alexandria database"}, "values": {"filled_shells": {"Ba 5p": {"electrons_per_atom": 5.9, "centre_eV": -13.57, "lower_mark_eV": -13.7, "upper_mark_eV": -13.0}, "Pd 4d": {"electrons_per_atom": 9.5, "centre_eV": -2.85, "lower_mark_eV": -4.0, "upper_mark_eV": -2.0}, "Pt 5d": {"electrons_per_atom": 9.2, "centre_eV": -2.96, "lower_mark_eV": -4.1, "upper_mark_eV": -2.0}, "In 5s": {"electrons_per_atom": 1.4, "centre_eV": -5.59, "lower_mark_eV": -7.6, "upper_mark_eV": -1.2}, "In 5p": {"electrons_per_atom": 2.1, "centre_eV": -2.85, "lower_mark_eV": -6.9, "upper_mark_eV": -0.3}}, "states_at_the_fermi_level_per_eV_per_atom": 0.56, "mean_states_per_eV_per_atom_in_ranges_from_the_fermi_level": {"−1.5 to 0 eV": 0.4, "−0.3 to 0 eV": 0.57, "0 to 0.3 eV": 0.51, "0 to 1.5 eV": 0.49}, "shares_at_the_fermi_level_percent": {"In 5p": 46, "Ba 5d": 19, "Pt 5d": 16, "In 5s": 6, "Pd 4d": 4, "the rest": 10}, "states_at_the_fermi_level_per_eV_per_atom_of_its_element": {"Ba 5d": 0.53, "Pd 4d": 0.22, "Pt 5d": 0.29, "In 5s": 0.089, "In 5p": 0.64}}, "ground_state": {"method": "r²SCAN", "program": "our DFT code", "energy_above_hull_meV_per_atom": 0, "magnetic_order": "none"}, "notes_on_the_results": {"notes": ["Within 1.5 eV of the Fermi level the density of states, per eV and atom and averaged over about 0.1 eV, is highest (0.62) at +0.60 eV. Within 1.5 eV of the Fermi level it is lowest (0.27) at −1.35 eV."]}, "run_times": {"this_property": ["Our DFT code, r²SCAN single point with density of states, 2 runs (10 atoms, 256 k-points, 1,372-point k-mesh for the density of states): 41 to 42 s each on 16 vCPUs (AMD EPYC).", "Of these, the runs added for the analysis of the shells (methods run: r²SCAN) used 11 vCPU-minutes.", "Of these, the runs added for the analysis of the Fermi level (methods run: r²SCAN) used 11 vCPU-minutes.", "A calculation may also rest on runs that weren't added for it."]}}